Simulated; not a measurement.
{"formula": "Sc2RuAg3", "space_group": "P4/mmm", "property": "surface energy and work function", "of": {"face": "(1 0 0)", "termination": "half a plane of RuAg2, with Sc2Ag at 1.64 Å beneath it as cut"}, "method": {"name": "r²SCAN on a slab", "program": "dft", "known_error": "In our r²SCAN tests, work functions were 0.2 eV too low on average and up to 0.7 (37 faces of 16 crystals), and five elements' mean surface energies within 21% of measurement; compounds' are untested."}, "notes": ["The surface stress is rough: in our test on one face of a metal, it went from 0.8 to 1.9 N/m with the mesh and the thickness.", "The cut leaves half of one plane on each side, and a face that ends in a whole plane can have very different values.", "The slab is bare and stoichiometric. A learned potential (PET-OMat) chose its cut and starting positions, from which r²SCAN relaxed it. A reconstruction may have been missed, and no other thickness was tried."], "structure": {"cell": {"a": 3.286, "c": 9.883}, "sites": [["Sc", "2g", 0, 0, 0.1532], ["Ru", "1c", 0.5, 0.5, 0], ["Ag", "1b", 0, 0, 0.5], ["Ag", "2h", 0.5, 0.5, 0.3366]], "relaxed_in": "r²SCAN", "starting_structure": "a calculated one, made by putting other elements into a structure from the Materials Project or the Crystallography Open Database and relaxing it with the learned potential PET-OMat", "slab": {"atoms": 60, "thickness_A": 16.4, "surface_cell": {"a": 6.57, "b": 9.88, "gamma": 90.0}}}, "values": {"surface_energy_J_per_m2": 1.56, "work_function_eV": 3.8, "tensile_surface_stress_averaged_over_directions_N_per_m": 1.4, "outer_atoms_move_out_from_slab_middle_A": {"Ru": -0.43, "Ag": {"least": -0.09, "greatest": 0.05}}}, "ground_state": {"method": "r²SCAN", "program": "dft", "energy_above_hull_meV_per_atom": 12, "magnetic_order": "none"}, "notes_on_the_results": {"notes": ["The cut breaks 24.6 Ag–Ag (2.83 to 3.29 Å), 12.3 Sc–Ag (2.95 Å), 12.3 Sc–Ru (2.77 Å), 6.2 Sc–Sc (3.29 Å) and 3.1 Ru–Ag (3.33 Å) bonds per nm², for the two new faces together.", "Another cut of this face gives 1.66 J/m², as the mean of its two sides.", "Another cut of this face gives 1.6 J/m²."]}, "run_times": {"this_property": ["The learned potential PET-OMat, first guess at the structure, which DFT may not use (6 atoms): 9 s on 4 vCPUs (AMD EPYC).", "The learned potential PET-OMat, screening and relaxations of candidate slabs, 3 runs (at most 112 atoms): from 47 s (1 face) to 3.8 min (14 faces) on 16 vCPUs (AMD EPYC), summing to 5.4 min.", "r²SCAN relaxation in a fixed cell, 6 runs (cell with vacuum): from 9 s (12 atoms, 121 k-points, 4 steps) to 90 s (60 atoms, 24 k-points, 6 steps) on 16 vCPUs (AMD EPYC), summing to 5.2 min.", "r²SCAN single point, 4 runs: from 15 s (6 atoms, 2,023 k-points) to 44 s (12 atoms, 289 k-points, cell with vacuum) on 4 vCPUs (AMD EPYC), summing to 2.2 min.", "r²SCAN single point, 8 runs: from 16 s (12 atoms, 1,071 k-points) to 2.0 min (30 atoms, 102 k-points, cell with vacuum) on 16 vCPUs, summing to 7.3 min.", "Together these used 4.9 vCPU-hours.", "These runs were for 6 cuts of its faces together."]}}